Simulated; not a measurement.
{"series": "WO(OH)Cl2*, on the clean faces of conductors", "what_changes": "the face", "about": "These values are gathered from the members' own records, and the series may have further members that aren't given here. A pair of members is compared in the methods that have both. The methods disagree on it if two put it in opposite orders, each by more than any stated margin, and it's otherwise too close to tell if one is within that margin. Signs are counted likewise. A percentage is null where the mean size is within the margin. Agreement between methods doesn't show that they're right.", "quantities": [{"quantity": "the energy of W(solid) + 2 HCl(g) + 2 H2O(g) → WO(OH)Cl2* + 2.5 H2(g), in eV", "methods_and_checks": ["Plane-wave PAW DFT. rev-vdW-DF2 made the structures and vibrations, from starts that learned potentials proposed, and r²SCAN+rVV10, optB88-vdW and RPBE are single points on those structures. optB88-vdW is close kin to rev-vdW-DF2, so their agreement shows little, and RPBE has no dispersion, so it binds large fragments too weakly. A star marks what is adsorbed. Each fragment is alone in its cell on a clean face, where a film that grows is crowded and rough. Energies are electronic, with no zero-point energy unless they say so. Against 9 binding energies of H, O and small molecules on Ru, Rh and Ir, derived from measurements, the mean absolute error was 0.33 eV (29% of the mean size) in rev-vdW-DF2, 0.49 (43%) in r²SCAN+rVV10, 0.33 (29%) in optB88-vdW and 0.29 (25%) in RPBE. In rev-vdW-DF2, all of them were too strong. RPBE's error is mostly that of NH₃ and two alkanes, which it binds too weakly or not at all. In rev-vdW-DF2, 7 differences between them of over 0.2 eV (0.61 on average) were 25% off, and 100% had the right sign. So rev-vdW-DF2 missed our pass mark (0.2 eV and 25%, with differences under 50% off and 85% right in sign). Trends between faces are barely tested. No measured case had a halogen, a precursor or a large ligand, or was on Mo or a compound. In all 26 whole reactions that were checked against tabulated enthalpies (of metal halides, carbonyls and RuO₄), all four methods put the way from the gaseous precursor to the film too far uphill, by a mean 1.6 to 1.9 eV a molecule (47% to 57% of the mean size). Their spread doesn't show this error, and how it's shared among the steps is unknown."], "members": [{"member": "W(110)", "note": "In DFT 1 of its 5 starts didn't stay whole, and the lowest of those became WO(OH)Cl* + Cl*, so this minimum may be a high and short-lived one, whose energy is no guide to how strongly the face binds it.", "rev-vdW-DF2": -4.89, "r²SCAN+rVV10": -5.23, "optB88-vdW": -5.18, "RPBE": -3.46}, {"member": "tetragonal WSi₂(112)", "note": "It moves an atom of the slab by 1.51 Å, so it doesn't simply lie on the face as that was cut.", "rev-vdW-DF2": -3.34, "r²SCAN+rVV10": -3.57, "optB88-vdW": -3.67, "RPBE": -1.87}], "agreement": {"margin": 0.05, "all methods but RPBE": {"on_each_member's_sign": {"agree": 2, "disagree": 0}, "on_each_pair's_order": {"agree": 1, "disagree": 0}}, "all methods": {"on_each_member's_sign": {"agree": 2, "disagree": 0}, "on_each_pair's_order": {"agree": 1, "disagree": 0}}, "r²SCAN+rVV10 against rev-vdW-DF2": {"on_each_member's_sign": {"agree": 2, "disagree": 0}, "on_each_pair's_order": {"agree": 1, "disagree": 0}, "mean_difference": -0.285, "mean_absolute_difference_as_percent_of_the_mean_size": 6.9, "mean_absolute_difference_in_changes_between_members_as_percent_of_their_mean_size": 7.1}, "optB88-vdW against rev-vdW-DF2": {"on_each_member's_sign": {"agree": 2, "disagree": 0}, "on_each_pair's_order": {"agree": 1, "disagree": 0}, "mean_difference": -0.31, "mean_absolute_difference_as_percent_of_the_mean_size": 7.5, "mean_absolute_difference_in_changes_between_members_as_percent_of_their_mean_size": 2.6}, "RPBE against rev-vdW-DF2": {"on_each_member's_sign": {"agree": 2, "disagree": 0}, "on_each_pair's_order": {"agree": 1, "disagree": 0}, "mean_difference": 1.45, "mean_absolute_difference_as_percent_of_the_mean_size": 35.2, "mean_absolute_difference_in_changes_between_members_as_percent_of_their_mean_size": 2.6}}}]}